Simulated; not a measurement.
{"formula": "PdPtSn", "space_group": "P2_1/m", "property": "band gap", "method": {"name": "HSE06, without phonons or spin–orbit coupling", "program": "dft", "known_error": "In our tests HSE06 closed several narrow gaps, of up to 0.3 eV, and an optical one of 0.75 eV. A zero can also be false where the real crystal has a lower symmetry."}, "structure": {"cell": {"a": 4.062, "b": 3.925, "c": 6.657, "beta": 98.11}, "sites": [["Pd", "2e", 0.1637, 0.25, 0.1512], ["Pt", "2e", 0.7518, 0.25, 0.5036], ["Sn", "2e", 0.3206, 0.25, 0.7802]], "relaxed_in": "r²SCAN", "starting_structure": "a calculated one from the Alexandria database"}, "values": {"band_gap_eV": 0.0, "band_gap_with_spin_orbit_eV": null}, "ground_state": {"method": "r²SCAN", "program": "dft", "energy_above_hull_meV_per_atom": 41, "band_gap_eV": 0.0, "band_gap_with_spin_orbit_eV": 0.0, "magnetic_order": "none"}, "notes_on_the_results": {"notes": ["HSE06 with spin–orbit coupling wasn't run, since so plain a metal would have no gap with it either."]}, "run_times": {"this_property": ["HSE06 single point with band energies (6 atoms, 144 k-points, bands at 8 k-points): 16 s on 16 vCPUs (AMD EPYC)."]}}